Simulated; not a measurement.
{"molecule": "RhMe2", "what": "How dimethylrhodium ionises, takes up an electron and breaks into ions, in the gas", "formula": "C2H6Rh", "ligands": {"Me": "methyl"}, "about": "Each species is calculated as one molecule in vacuum, in its lowest form found. Molecules are chosen to fill series, and some have never been made.", "series": ["The ions of MMe2, in the gas", "The ions of RhMeX, in the gas", "The ions of RhX2, in the gas", "The ions of RhMeₙ, in the gas", "The ions of RhMe₂₋ₙFₙ, in the gas", "The ions of RhMe₂₋ₙClₙ, in the gas", "Ions by the loss of Me from MMe2, in the gas", "Ions by the loss of Me from RhMeX, in the gas", "Ions by the loss of X from RhMeX, in the gas", "Ions by the loss of X from RhX2, in the gas", "Ions by the loss of Me from RhMeₙ, in the gas"], "method": {"program": "PySCF 2.15.1, with density fitting. Our own code converges most of its orbitals, by direct minimisation, moves the atoms, and does some of its sums in a faster order.", "structures": "Relaxed in ωB97X-D3(BJ) and def2-TZVP (def2-SVP on C and H past 12 atoms), with core potentials beyond Kr, and with diffuse s and p functions for an anion. Differences of its forces gave the harmonic vibrations. Hirshfeld's charges and spins rest on spherical, spin-restricted Hartree–Fock atoms in their ground configurations, with fractional fillings.", "search": "A neutral's shapes, conformers and spins were searched with the learned potential OrbMol-v2, and then with DFT. Each ion was relaxed in its likely spins, first in def2-SVP, from the neutral's structure, from forms that the potential proposed and, with up to 8 atoms, from stretched and bent ones. It's the lowest form that any start reached, even if its bonds changed. Other isomers weren't searched for, and may lie lower.", "energies": "Differences of single points on those structures, with all electrons and scalar relativity (X2C), in x2c-TZVPPall with diffuse s, p and d functions (on H, x2c-TZVPall with a diffuse s). Each electronic state is the lowest found in ωB97X-D3(BJ), and the other methods start from it. Open shells are unrestricted, and so is a singlet where that was found to lower it. The main method is ωB97M-V, whose VV10 term is added after convergence, and B2GP-PLYP is a double hybrid. Each species has the spin that is lowest in ωB97M-V, unless all three other functionals put another lower. PBE0, and r²SCAN more so, tend to spread a hole or an extra electron too widely, which makes such ions too stable. An anion counts only if it holds its electron, in ωB97M-V and at its own structure, since the energy of one that doesn't depends on the basis.", "CCSD(T)": "On BHandHLYP's determinant of the same state, in x2c-QZVPPall with diffuse s to f functions (on H, x2c-TZVPPall with diffuse s and p). The empty orbitals are cut to the natural ones with fillings over about 10⁻⁴, and MP2 adds the rest. The valence is correlated, with the outer core of groups 1 to 12 and the filled d shell of groups 13 and 14. It isn't extrapolated to a complete basis.", "shared_terms": "Every method's value includes the same spin–orbit shift, from two-component X2C with Boettger's screening, in a split-valence basis, with 30% exact and 70% non-collinear Slater exchange, whose spin part is scaled where a transition metal's spin would otherwise change. In tests that scaling itself lowered a state by up to 0.14 eV (2% of an ionisation energy), and which states had it isn't recorded. The shift can also miss much of a degenerate level's lowering, which matters most in small radicals of heavy metals. Adiabatic values and thresholds are for 0 K, with the same unscaled zero-point energies. Vertical ones have none. An affinity is positive where the anion lies below the neutral.", "neutrals_whose_search_was_refined_in_PBE0-D3(BJ)_in_dft": ["CH3"]}, "checks_against_measurements": ["On 24 measured vertical ionisation energies of transition metals' compounds (d⁰ and d¹⁰ halides and oxides, metallocenes and two carbonyls), ωB97M-V is off by a mean of 0.22 eV (2.3%), which passes the limit of 5% that was set beforehand, as do its trends. It had no case like this one, so this counts as unchecked.", "On 23 measured adiabatic ionisation energies of transition metals' compounds (small oxides, carbonyls, Cp compounds and three monofluorides), ωB97M-V is off by a mean of 0.22 eV (2.9%), which passes the limit of 5% that was set beforehand, as do its trends. It had no case like this one, so this counts as unchecked.", "On 36 measured adiabatic electron affinities of transition metals' compounds (mostly oxides and carbonyls, with only two halides), ωB97M-V is off by a mean of 0.20 eV (9.8%), which passes the limit of 12% that was set beforehand, as do its trends. It had no case like this one, so this counts as unchecked.", "On 14 measured vertical detachment energies (two thirds of them of metal halides' closed-shell anions), ωB97M-V is off by a mean of 0.13 eV (2.7%), but that is too few to judge. It gave no value for 1 more. Its mean signed error is -2.0%, and its largest is 0.22 eV. Its differences between related molecules are 17% off, and 5 of the 5 that are clearly not zero have the right sign. The other methods' mean errors are PBE0-D3(BJ) 11.1% on 14, r²SCAN-D4 15.0% on 14, B2GP-PLYP-D3(BJ) 5.4% on 14, CCSD(T) 1.2% on 14.", "On 16 measured thresholds of dissociative ionisation (of halomethanes, three hydrides and three carbonyls), ωB97M-V is off by a mean of 0.25 eV (2.1%), which passes the limit of 3% that was set beforehand, as do its trends. It had no case like this one, so this counts as unchecked.", "Vertical affinities and the other thresholds have no check of their own."], "check_of_the_search": "120 of these molecules, of up to 25 atoms, were drawn at random and calculated again from other starts, with twice the search. Of 63 main-group ones, 59 kept their ionisation energies and adiabatic affinity within 0.05 eV (about 0.5% of an ionisation energy), and in 1 a value changed by over 0.2 eV or only one search found the ion. Of 57 with a transition metal, 54 kept their ionisation energies and adiabatic affinity within 0.05 eV (about 0.5% of an ionisation energy), and in none a value changed by over 0.2 eV or only one search found the ion.", "check_in_a_second_code": "Psi4 1.11 repeated ωB97M-V's single points for 56 small molecules drawn at random, from its own first guess and with no search for the electronic state. Of 99 adiabatic ionisation energies and affinities, 88 agree within 0.02 eV (about 0.2% of an ionisation energy, or 1% of an affinity), and 9 differ by over 0.1 eV. In 8 of those Psi4's total energies are the higher, as they would be if it stopped in a higher state. The median difference is 0.3 meV. ", "doubts": ["Some of these results are doubtful; see the notes after them."], "ionisation": {"vertical_ionisation_energy": {"eV": {"ωB97M-V": 8.08, "PBE0-D3(BJ)": 7.98, "r²SCAN-D4": 7.93, "B2GP-PLYP-D3(BJ)": 8.07, "CCSD(T)": 8.07}, "agreement": "They agree on its sign, and span 0.15 eV (2% of ωB97M-V's).", "of_which_eV": {"spin–orbit": -0.03}}, "adiabatic_ionisation_energy": {"eV": {"ωB97M-V": 8.02, "PBE0-D3(BJ)": 7.9, "r²SCAN-D4": 7.83, "B2GP-PLYP-D3(BJ)": 7.97, "CCSD(T)": 7.98}, "agreement": "They agree on its sign, and span 0.19 eV (2% of ωB97M-V's).", "of_which_eV": {"zero-point": 0.01, "spin–orbit": -0.02}}, "the_ion's_relaxation_from_the_neutral's_structure_in_ωB97M-V_eV": -0.09, "the_orbital_that_is_emptied_in_ωB97M-V": {"percent_on": {"Rh 4d": 96}, "rms_radius_Å": 1.1, "without_that_electron_it_is_a": "triplet"}}, "attachment": {"vertical_electron_affinity": {"eV": {"ωB97M-V": 0.73, "PBE0-D3(BJ)": 0.72, "r²SCAN-D4": 0.87, "B2GP-PLYP-D3(BJ)": 1.01, "CCSD(T)": 1.0}, "agreement": "They agree on its sign, and span 0.29 eV (40% of ωB97M-V's).", "of_which_eV": {"spin–orbit": -0.03}}, "adiabatic_electron_affinity": {"eV": {"ωB97M-V": 0.83, "PBE0-D3(BJ)": 0.82, "r²SCAN-D4": 0.97, "B2GP-PLYP-D3(BJ)": 1.08, "CCSD(T)": 1.09}, "agreement": "They agree on its sign, and span 0.27 eV (33% of ωB97M-V's).", "of_which_eV": {"zero-point": 0.07, "spin–orbit": -0.03}}, "anion's_vertical_detachment_energy": {"eV": {"ωB97M-V": 0.8, "PBE0-D3(BJ)": 0.78, "r²SCAN-D4": 0.91, "B2GP-PLYP-D3(BJ)": 1.06, "CCSD(T)": 1.06}, "agreement": "They agree on its sign, and span 0.28 eV (35% of ωB97M-V's).", "of_which_eV": {"spin–orbit": -0.02}}, "the_ion's_relaxation_from_the_neutral's_structure_in_ωB97M-V_eV": -0.03, "the_extra_electron's_orbital_in_the_relaxed_anion_in_ωB97M-V": {"percent_on": {"Rh 4d": 62, "Rh 5s": 29, "C 2p": 7}, "rms_radius_Å": 1.6, "without_that_electron_it_is_a": "doublet"}}, "breaking": {"a_threshold_is": "The least energy that an electron has to bring, for two parts at rest in their lowest forms. An ion can appear later than that, since no barrier or rate of breaking is calculated, and attachment happens only at the molecule's resonances, which aren't calculated either. A negative threshold means that the step gives out energy. To break a bond into neutrals or an ion pair, an electron usually has to excite the molecule first, which can take several eV more than the energy given. Only the breaks that are listed were calculated, and another, such as one within a ligand or the loss of H2 or HX, may need less.", "breaks": [{"parts": [{"species": "RhMe", "name": "methylrhodium", "spins": {"RhMe": "triplet", "RhMe⁺": "doublet", "RhMe⁻": "doublet"}, "in_ωB97M-V_eV": {"adiabatic ionisation energy": 7.68, "adiabatic electron affinity": 0.8}}, {"species": "CH3", "name": "methyl radical", "spins": {"CH3": "doublet", "CH3⁺": "singlet", "CH3⁻": "singlet"}, "in_ωB97M-V_eV": {"adiabatic ionisation energy": 9.74, "adiabatic electron affinity": 0.05}}], "thresholds": [{"bond dissociation energy at 0 K": "RhMe2 → RhMe + CH3", "eV": {"ωB97M-V": 2.32, "PBE0-D3(BJ)": 2.31, "r²SCAN-D4": 2.36, "B2GP-PLYP-D3(BJ)": 2.38, "CCSD(T)": 2.42}, "agreement": "They agree on its sign, and span 0.11 eV (5% of ωB97M-V's).", "of_which_eV": {"zero-point": -0.17, "spin–orbit": -0.03}}, {"dissociative ionisation": "e⁻ + RhMe2 → RhMe⁺ + CH3 + 2 e⁻", "eV": {"ωB97M-V": 10.0, "PBE0-D3(BJ)": 10.21, "r²SCAN-D4": 10.34, "B2GP-PLYP-D3(BJ)": 10.39, "CCSD(T)": 10.28}, "agreement": "They agree on its sign, and span 0.39 eV (4% of ωB97M-V's).", "of_which_eV": {"zero-point": -0.18, "spin–orbit": -0.1}, "dissociation_energy_of_RhMe2⁺_into_these_in_ωB97M-V_eV": 1.98}, {"dissociative ionisation": "e⁻ + RhMe2 → RhMe + CH3⁺ + 2 e⁻", "eV": {"ωB97M-V": 12.06, "PBE0-D3(BJ)": 12.31, "r²SCAN-D4": 12.51, "B2GP-PLYP-D3(BJ)": 12.16, "CCSD(T)": 12.23}, "agreement": "They agree on its sign, and span 0.45 eV (4% of ωB97M-V's).", "of_which_eV": {"zero-point": -0.13, "spin–orbit": -0.03}, "dissociation_energy_of_RhMe2⁺_into_these_in_ωB97M-V_eV": 4.04}, {"dissociative attachment": "e⁻ + RhMe2 → RhMe⁻ + CH3", "eV": {"ωB97M-V": 1.52, "PBE0-D3(BJ)": 1.52, "r²SCAN-D4": 1.42, "B2GP-PLYP-D3(BJ)": 1.71, "CCSD(T)": 1.45}, "agreement": "They agree on its sign, and span 0.29 eV (19% of ωB97M-V's).", "of_which_eV": {"zero-point": -0.2, "spin–orbit": -0.04}, "dissociation_energy_of_RhMe2⁻_into_these_in_ωB97M-V_eV": 2.35}, {"dissociative attachment": "e⁻ + RhMe2 → RhMe + CH3⁻", "eV": {"ωB97M-V": 2.27, "PBE0-D3(BJ)": 2.39, "r²SCAN-D4": 2.49, "B2GP-PLYP-D3(BJ)": 2.43, "CCSD(T)": 2.36}, "agreement": "They agree on its sign, and span 0.22 eV (10% of ωB97M-V's).", "of_which_eV": {"zero-point": -0.2, "spin–orbit": -0.03}, "dissociation_energy_of_RhMe2⁻_into_these_in_ωB97M-V_eV": 3.1}, {"ion pair": "e⁻ + RhMe2 → RhMe⁺ + CH3⁻ + e⁻", "eV": {"ωB97M-V": 9.95, "PBE0-D3(BJ)": 10.29, "r²SCAN-D4": 10.47, "B2GP-PLYP-D3(BJ)": 10.44, "CCSD(T)": 10.22}, "agreement": "They agree on its sign, and span 0.52 eV (5% of ωB97M-V's).", "of_which_eV": {"zero-point": -0.21, "spin–orbit": -0.1}}]}], "notes": ["In ωB97M-V the lowest dissociative ionisation here is e⁻ + RhMe2 → RhMe⁺ + CH3 + 2 e⁻, at 10.00 eV. It's the lowest in the other methods too.", "In ωB97M-V the lowest dissociative attachment here is e⁻ + RhMe2 → RhMe⁻ + CH3, at 1.52 eV. It's the lowest in the other methods too."]}, "structures": [{"species": "RhMe2", "spin": "doublet", "⟨S²⟩_in_ωB97M-V": 0.75, "spins_relaxed": ["doublet", "quartet"], "starts_relaxed": {"by the learned potential": 22, "by DFT": 2}, "in_ωB97X-D3(BJ)": {"parts": [{"part": "Rh", "count": 1, "Hirshfeld_charge_e": 0.33, "Hirshfeld_spin": 0.96}, {"part": "Me", "count": 2, "distances_Å": {"Rh–C": 1.986}, "Hirshfeld_charge_e": -0.17, "Hirshfeld_spin": 0.02}], "angles_degrees": {"C–Rh–C": [99]}, "zero_point_energy_eV": 1.929, "atoms_Å": "Rh 0.000 0.000 0.000; C -1.861 0.669 0.185; H -1.964 1.688 -0.202; H -2.094 0.674 1.261; H -2.576 0.019 -0.327; C 0.150 0.085 -1.979; H -0.580 -0.567 -2.467; H 0.022 1.106 -2.349; H 1.163 -0.262 -2.238"}}, {"species": "RhMe2⁺", "spin": "triplet", "⟨S²⟩_in_ωB97M-V": 2.0, "spins_relaxed": ["singlet", "triplet", "quintet"], "electronic_energies_of_other_low_spins_over_this_one_eV": {"singlet": {"ωB97M-V": -0.06, "PBE0-D3(BJ)": 0.07, "r²SCAN-D4": 0.09, "B2GP-PLYP-D3(BJ)": 0.03, "note": "This is a mixture of spins (⟨S²⟩ is 0.38 in ωB97M-V), so the pure singlet's gap may differ much."}}, "starts_relaxed": {"by the learned potential": 36, "by DFT": 6}, "in_ωB97X-D3(BJ)": {"parts": [{"part": "Rh", "count": 1, "Hirshfeld_charge_e": 0.79, "Hirshfeld_spin": 1.78}, {"part": "Me", "count": 2, "distances_Å": {"Rh–C": 1.983}, "Hirshfeld_charge_e": 0.11, "Hirshfeld_spin": 0.11}], "angles_degrees": {"C–Rh–C": [105]}, "zero_point_energy_eV": 1.942, "atoms_Å": "Rh 0.000 0.000 0.000; C -1.844 0.665 0.302; H -1.900 1.678 -0.102; H -1.974 0.647 1.390; H -2.525 -0.022 -0.205; C 0.262 0.054 -1.965; H -0.505 -0.579 -2.417; H 0.176 1.097 -2.278; H 1.270 -0.343 -2.125"}}, {"species": "RhMe2⁻", "spin": "singlet", "spins_relaxed": ["singlet", "triplet", "quintet"], "electronic_energies_of_other_low_spins_over_this_one_eV": {"triplet": {"ωB97M-V": 0.24, "PBE0-D3(BJ)": 0.43, "r²SCAN-D4": 0.62, "B2GP-PLYP-D3(BJ)": 0.62}}, "starts_relaxed": {"by the learned potential": 32, "by DFT": 5}, "in_ωB97X-D3(BJ)": {"parts": [{"part": "Rh", "count": 1, "Hirshfeld_charge_e": -0.26}, {"part": "Me", "count": 2, "distances_Å": {"Rh–C": 1.98}, "Hirshfeld_charge_e": -0.37}], "angles_degrees": {"C–Rh–C": [107]}, "zero_point_energy_eV": 1.861, "atoms_Å": "Rh 0.000 0.000 0.000; C -1.854 0.672 0.174; H -1.982 1.692 -0.219; H -2.077 0.704 1.262; H -2.598 0.012 -0.296; C 0.435 -0.049 -1.931; H -0.200 -0.746 -2.498; H 0.394 0.942 -2.408; H 1.481 -0.413 -2.009"}}], "notes_on_the_results": {"doubts": ["The methods disagree on the spin of RhMe2⁺: the singlet is lower in ωB97M-V, by up to 0.06 eV. The relaxed RhMe2⁺ is taken as the triplet in every method.", "The singlet of RhMe lies too close to its triplet to be sure of its spin.", "In the reference determinant of CCSD(T), RhMe⁺ is a mixture of spins (⟨S²⟩ is 0.96, against 0.75 for a pure doublet), which makes CCSD(T) and B2GP-PLYP-D3(BJ) less sure.", "In the reference determinant of CCSD(T), RhMe⁻ is a mixture of spins (⟨S²⟩ is 1.18, against 0.75 for a pure doublet), which makes CCSD(T) and B2GP-PLYP-D3(BJ) less sure."]}, "run_times": ["search over shapes, conformers and spins, with the learned potential OrbMol-v2, 2 runs (5 to 9 atoms): 12 to 14 s each on 4 vCPUs (AMD EPYC).", "ωB97X-D3(BJ) relaxations of a neutral species, with its vibrations, and its single points in four functionals and with spin–orbit coupling, and its ions at that structure, its Hartree–Fock orbitals and its dipole in small fields, in PySCF, 3 runs (4 to 9 atoms): 35 to 860 s each on 4 vCPUs (AMD EPYC).", "CCSD(T) in a quadruple-zeta basis, in PySCF, 9 runs (5 to 9 atoms): 73 to 529 s each on 8 vCPUs (AMD EPYC).", "search over the ions' shapes, conformers and spins, with the learned potential OrbMol-v2, 3 runs (4 to 9 atoms): 14 to 34 s each on 4 vCPUs (AMD EPYC).", "ωB97X-D3(BJ) relaxations of a cation, with its vibrations, and its single points in four functionals and with spin–orbit coupling, in PySCF, 3 runs (4 to 9 atoms): 17 to 1,463 s each on 4 vCPUs (AMD EPYC, Intel Xeon).", "ωB97X-D3(BJ) relaxations of an anion, with its vibrations, and its single points in four functionals and with spin–orbit coupling, in PySCF, 3 runs (4 to 9 atoms): 29 to 839 s each on 4 vCPUs (AMD EPYC).", "CCSD(T) in a quadruple-zeta basis, in PySCF, 3 runs (4 atoms): 9 to 14 s each on 4 vCPUs (AMD EPYC)."]}